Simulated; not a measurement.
{"formula": "CaNb(BO3)2", "space_group": "R-3", "property": "relaxed structure and formation energy", "method": {"name": "r²SCAN", "program": "dft", "known_error": "On oxides and halides in our tests, it missed measured formation enthalpies by 0.07 eV per atom and volumes by 1% on average. Its competing phases and elements may have used any of our builds. Put on one zero, their energies agreed within 0.13 meV per atom in nine of ten, but about one magnetic run in fifty ended in another state."}, "notes": ["A learned potential took the relaxation's first steps, and DFT finished it. No distortion of lower symmetry was looked for, except any that an order of spins or orbitals brings, so the crystal may be unstable against one.", "The hull is built from a list of measured and predicted phases of these elements, in the same method. Most of those were relaxed by a learned potential and then loosely by DFT, which in a few left the potential's cell as it was.", "In our tests the cohesive energies of 22 transition metals missed by 0.4 eV per atom on average, and a compound carries its elements' errors in proportion.", "Our list of phases has no other structure of this formula, so none was compared.", "r²SCAN can choose the wrong magnetic order, or give one to a crystal that really has none."], "caution": "Some of these results are doubtful; see the notes after them.", "structure": {"cell": {"a": 4.891, "c": 16.04}, "sites": [["Ca", "3a", 0, 0, 0], ["Nb", "3b", 0, 0, 0.5], ["B", "6c", 0, 0, 0.2421], ["O", "18f", 0.0348, 0.2971, 0.2431]], "relaxed_in": "r²SCAN", "before_relaxation": {"source": "a calculated one from the Open Quantum Materials Database", "space_group": "R-3", "cell": {"a": 4.889, "c": 15.868}, "sites": [["Ca", "3a", 0, 0, 0], ["Nb", "3b", 0, 0, 0.5], ["B", "6c", 0, 0, 0.2433], ["O", "18f", 0.0302, 0.2964, 0.2442]]}}, "values": {"formation_energy_eV_per_atom": -2.837, "energy_above_hull_meV_per_atom": 64, "cohesive_energy_eV_per_atom": 6.63, "band_gap_eV": 0.69, "gap_is_direct": false, "least_direct_gap_eV": 0.76, "density_g_per_cm3": 3.76, "volume_Å3_per_atom": 11.08, "magnetic_order": "ferromagnetic", "kind_of_order_is_decided_in_this_method": false, "net_moment_μB_per_formula_unit": 1.0, "dimensions_of_bonding": 3, "is_polar": false, "nearest_neighbours_Å": {"B–O": 1.38, "Nb–O": 2.06, "Ca–O": 2.38}, "neighbours": {"Ca": "6 O at 2.38 Å [CaO₆ octahedron]", "Nb": "6 O at 2.06 Å [NbO₆ octahedron]", "B": "3 O at 1.38 Å", "O": "1 B at 1.38 Å, 1 Nb at 2.06 Å (B–O–Nb 125°) and 1 Ca at 2.38 Å"}, "shortest_distances_of_other_pairs_Å": {"Ca–Nb": 3.89}, "lowest_mixture_of_other_formulas": [{"formula": "Ca2B6O11", "space_group": "P2_1/c", "share_of_atoms": 0.633, "formation_energy_eV_per_atom": -2.857, "structure_is_from": "the Materials Project"}, {"formula": "CaNb4O8", "space_group": "Cm", "share_of_atoms": 0.217, "formation_energy_eV_per_atom": -2.875, "structure_is_from": "the Materials Project"}, {"formula": "CaNb2O6", "space_group": "Pbcn", "share_of_atoms": 0.15, "formation_energy_eV_per_atom": -3.127, "structure_is_from": "the Materials Project"}], "energy_above_that_mixture_meV_per_atom": 64}, "notes_on_the_results": {"notes": ["Through its 6 O, Ca shares corners with 6 Nb and 6 B. Through its 6 O, Nb shares corners with 6 Ca and 6 B. Through its 3 O, B shares corners with 3 Ca and 3 Nb.", "The formation energy is relative to fcc Ca, bcc Nb, α-rhombohedral B and O₂ molecules.", "The magnetic order is undecided, since the lowest states are too close to rank with confidence.", "A distortion to a lower symmetry strains the crystal by up to 1.9% and shifts atoms by up to 0.03 Å, which is averaged out in the structure that is given. Before that averaging, Nb has 6 O (2 at 2.02, 2 at 2.08 and 2 at 2.10 Å).", "The band gap is indirect, from a point near k = (0.24, 0, 0.99) to Γ. Both edges of the gap belong to the majority spin. The least direct gap within one spin lies at a point near k = (0.12, 0.06, 0.95). Here k is in the reciprocal axes of the conventional cell.", "Without a U, the gap in r²SCAN of a compound with moments on an open d shell can be several times too narrow."]}, "run_times": {"relaxation_and_ground_state": ["The learned potential PET-MAD, first guess at the structure, which DFT may not use (10 atoms): 12 s on 4 vCPUs (AMD EPYC).", "r²SCAN single point, 5 runs (10 atoms, spin-polarised): from 11 s (98 k-points) to 17 s (288 k-points, light settings) on 4 vCPUs (AMD EPYC), summing to 70 s.", "r²SCAN single point, 3 runs (spin-polarised): from 10 s (10 atoms, 8×8×8 k-mesh, light settings) to 18 s (10 atoms, 800 k-points) on 16 vCPUs (AMD EPYC), summing to 39 s.", "r²SCAN relaxation (10 atoms, 432 k-points, spin-polarised, 6 steps): 51 s on 16 vCPUs (AMD EPYC).", "r²SCAN single point (10 atoms, 245 k-points, light settings): 6 s on 4 vCPUs (AMD EPYC).", "r²SCAN single point, 16 runs (spin-polarised): from 7 s (10 atoms, 168 k-points, light settings) to 64 s (40 atoms, 128 k-points, light settings) on 16 vCPUs (AMD EPYC), summing to 4.0 min.", "r²SCAN relaxation, 2 runs (spin-polarised, 12 steps): 32 s (10 atoms, 168 k-points) and 35 s (20 atoms, 90 k-points) on 16 vCPUs (AMD EPYC).", "r²SCAN single point with band energies, 2 runs (10 atoms, 378 k-points, spin-polarised): 16 s (bands at 89 k-points) and 22 s (bands at 603 k-points) on 16 vCPUs (AMD EPYC).", "Together these used 2.0 vCPU-hours."]}}